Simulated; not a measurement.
{"formula": "Ru2CrSb", "space_group": "Fm-3m", "property": "altermagnetism and spin splitting", "method": {"name": "r²SCAN", "program": "dft", "known_error": "Its classing of a given order agreed with a second analysis for all 137 antiferromagnets in our tests, so it is as sure as the calculated order and structure."}, "notes": ["In the calculated order, spins are opposed in half of the Cr–Cr pairs at 4.39 Å and in all at 6.21 Å. The real crystal's pattern can be another.", "The values leave out spin–orbit coupling.", "The remaining notes are on the crystal's structure and ground state.", "r²SCAN puts the magnetic metals Cr, Fe and Co too low in energy beside many of their compounds, so one that has been made can seem unstable, most of all where that element is among its competing phases.", "r²SCAN can give a metal moments that are too large, or that the real one lacks, and can choose the wrong order."], "caution": "The crystal's structure or ground state is in some doubt; see the notes after the results.", "values": {"is_altermagnet": false, "largest_spin_moment_within_a_sphere_μB": 3.03}, "structure": {"cell": {"a": 6.208}, "sites": [["Ru", "8c", 0.25, 0.25, 0.25], ["Cr", "4a", 0, 0, 0], ["Sb", "4b", 0.5, 0.5, 0.5]], "relaxed_in": "r²SCAN", "starting_structure": "a calculated one from the Alexandria database"}, "ground_state": {"method": "r²SCAN", "program": "dft", "energy_above_hull_meV_per_atom": 4, "magnetic_order": "antiferromagnetic"}, "notes_on_the_results": {"notes": ["It isn't an altermagnet, since a translation takes one spin's atoms to the other's, which makes the two spins' bands the same at every k-point. None of the orders that were searched is one.", "The remaining notes are on the crystal's structure and ground state.", "In its magnetic order, a distortion strains the crystal by up to 0.2% and shifts atoms by up to 0.03 Å, which is averaged out in the structure that is given."]}}